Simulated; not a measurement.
{"material": "amorphous Si₄₃H₃₆N₂₁ at 2.066 g/cm³", "nominal_atomic_percent": {"H": 36.0, "N": 21.0, "Si": 43.0}, "how_its_cells_were_made": "Learned potentials (NEPs) cooled 6 melts of about 133 atoms (starting temperature 2800 to 3300 K) at 6.1 to 120 K/ps, at the stated density. Of several coolings of each, the amorphous one of lowest energy was annealed by the learned potential PET-MAD. The amorphous ones were 4 from NEP89 and 2 from the NEP fitted to PBEsol. VASP, in r²SCAN+rVV10 without spin, then relaxed each glass's atoms at 0 K. Springs hindered gas molecules from forming while it was hot. The density is an input. So fast a quench leaves far more dangling bonds than a real film has, and the composition may really crystallise or unmix.", "cell": "Number 1 of 6. One cell's values scatter about the glass's.", "atoms_in_the_cell": {"H": 48, "N": 28, "Si": 57}, "structure": {"method": "A learned potential's quench, last relaxed in r²SCAN+rVV10 by our DFT code.", "cubic_cell_side_angstrom": 11.795, "positions_angstrom": {"H": [[11.27, 9.55, 11.16], [4.44, 1.46, 11.45], [4.56, 9.97, 2.18], [3.99, 11.5, 9.69], [1.46, 8.91, 8.03], [5.21, 4.68, 7.01], [6.79, 0.78, 8.14], [0.06, 7.48, 2.27], [9.47, 0.17, 0.43], [7.29, 6.18, 10.57], [9.33, 8.8, 9.69], [5.26, 2.37, 8.76], [10.29, 0.61, 7.43], [11.69, 4.54, 11.72], [3.1, 8.04, 3.49], [10.58, 7.63, 8.81], [1.12, 2.85, 11.09], [6.71, 1.21, 10.13], [6.67, 2.84, 6.6], [11.36, 10.24, 7.27], [11.19, 2.63, 4.27], [7.03, 7.84, 5.33], [6.17, 8.17, 11.32], [1.21, 2.45, 8.2], [11.61, 7.23, 11.74], [3.73, 6.64, 5.45], [5.86, 7.36, 9.06], [5.03, 9.42, 10.07], [3.56, 5.48, 8.49], [5.48, 10.57, 11.27], [6.07, 8.93, 7.13], [8.43, 8.99, 0.05], [0.02, 10.5, 2.4], [0.03, 3.19, 6.76], [2.1, 11.42, 1.95], [0.27, 0.63, 0.39], [0.13, 1.34, 10.33], [6.55, 10.72, 0.73], [7.94, 9.78, 8.01], [10.61, 5.89, 10.6], [11.27, 0.01, 4.35], [8.32, 8.82, 5.68], [8.18, 10.86, 10.16], [1.9, 9.52, 2.25], [6.92, 5.84, 7.06], [9.33, 1.01, 9.65], [1.5, 10.48, 3.7], [3.55, 10.19, 0.48]], "N": [[8.99, 4.19, 11.18], [7.27, 4.9, 1.51], [2.44, 7.29, 9.89], [10.47, 2.6, 0.96], [7.79, 2.18, 0.83], [7.84, 7.44, 2.16], [2.97, 7.68, 0.91], [2.48, 5.56, 2.84], [3.52, 3.52, 10.24], [1.13, 4.92, 9.4], [6.19, 3.67, 10.94], [6.65, 7.13, 4.71], [9.25, 3.15, 6.3], [11.3, 6.98, 8.53], [5.88, 11.2, 0.16], [10.9, 5.55, 6.16], [7.72, 3.37, 8.74], [9.41, 1.83, 10.24], [10.33, 4.24, 8.64], [6.33, 4.54, 3.94], [1.68, 6.45, 7.12], [4.52, 4.18, 1.33], [2.31, 5.13, 0.1], [5.13, 6.61, 2.49], [10.04, 5.65, 1.45], [8.98, 5.58, 3.97], [4.67, 6.03, 11.02], [7.59, 5.29, 6.53]], "Si": [[2.61, 5.72, 5.85], [8.18, 0.11, 5.4], [7.41, 5.61, 4.85], [6.74, 2.81, 4.05], [11.7, 1.53, 1.51], [9.33, 9.77, 5.12], [1.82, 2.45, 2.33], [11.78, 6.9, 6.89], [0.88, 10.02, 11.0], [1.69, 0.81, 5.74], [1.89, 4.02, 10.65], [6.53, 2.59, 9.67], [0.92, 2.82, 4.45], [10.96, 11.62, 2.9], [3.43, 7.01, 2.49], [6.69, 1.61, 2.06], [4.68, 4.33, 11.34], [6.35, 7.7, 3.1], [9.2, 3.42, 9.63], [4.97, 0.72, 0.83], [8.54, 5.84, 2.27], [10.76, 11.22, 8.21], [11.36, 8.5, 5.24], [8.92, 8.56, 1.39], [4.04, 3.85, 6.6], [11.28, 5.49, 9.37], [5.1, 1.93, 5.51], [9.04, 10.32, 2.86], [1.22, 5.2, 4.08], [9.26, 1.61, 0.17], [7.1, 11.46, 3.35], [1.46, 10.13, 5.14], [10.85, 7.2, 1.21], [8.99, 2.25, 4.74], [0.65, 0.13, 9.66], [3.66, 2.79, 8.68], [2.79, 4.41, 1.61], [4.08, 10.11, 9.16], [6.33, 0.31, 6.8], [7.54, 3.8, 0.24], [5.73, 4.99, 2.33], [8.89, 10.1, 9.1], [3.87, 9.99, 5.18], [3.63, 0.43, 4.58], [7.79, 3.66, 7.05], [2.23, 6.07, 8.69], [2.08, 8.91, 9.38], [2.41, 9.34, 0.88], [3.08, 6.64, 11.37], [3.17, 0.6, 2.31], [5.15, 10.11, 7.1], [10.37, 4.25, 0.48], [10.64, 6.06, 4.51], [5.41, 9.8, 3.39], [2.05, 1.19, 8.09], [10.6, 4.0, 6.91], [6.03, 6.95, 10.48]]}}, "density": {"method": "It's an input.", "g_per_cm3": 2.07}, "pressure": {"method": "The static pressure at that density, in r²SCAN+rVV10 by our DFT code.", "known_error": "It was within 1.5 GPa of VASP's in 19 films. It depends on the quench, and isn't a prediction of a deposited film's stress.", "gpa": 1.4}, "thermal_conductivity": {"method": "Calculated by the harmonic theory of Allen and Feldman, in r²SCAN+rVV10 without spin, by our plane-wave PAW DFT code. That relaxed the cell's atoms again at its volume, to 0.003 eV/Å, and found its force constants by perturbation theory, at 500 eV and the k-point (¼, ¼, ¼). They were interpolated to 4×4×4 wavevectors. The long-ranged forces of the Born charges are left out in this cell, where the filled and empty levels at that k-point, which may be a defect's, lie within 0.5 eV, and the levels there are smeared by 0.05 eV. A mode's diffusivity sums its couplings to the others by the heat flux, and we gave that sum's delta function a Gaussian's standard deviation of 1.4 meV, which is four spacings of the lower half of the modes. The modes have Bose–Einstein statistics, and the structure is frozen at every temperature. Anharmonicity, the long free paths of sound waves, any electrons' heat and a film's interfaces are left out.", "known_error": "It failed its check, and can read far too low. For 17 films of silicon nitride, silicon and carbon at room temperature, it gave a median 0.7 of the measured value, and 0.4 to 1.0 for eight in ten. It told them apart no better than one constant does. Hydrogenated silicon came out at a third of the measured value, and a bulk diamond-like carbon at under a tenth. Three carbon films read 0.8 to 1.5 at room temperature, and 0.4 to 0.9 at 100 K.", "at_300_k_w_per_m_k": 0.586, "along_x_y_and_z_at_300_k_w_per_m_k": [0.609, 0.499, 0.648], "by_temperature_w_per_m_k": {"100 K": 0.31, "150 K": 0.422, "200 K": 0.497, "250 K": 0.549, "300 K": 0.586, "400 K": 0.633, "500 K": 0.66, "600 K": 0.676}}, "run_times": ["r²SCAN+rVV10 relaxation, perturbation theory and Allen–Feldman sums in our DFT code (133 atoms): 1,746 s on 16 vCPUs (AMD EPYC)."]}